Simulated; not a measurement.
{"formula": "CsZnUSe3", "space_group": "Cmcm", "property": "magnetic ordering temperature, exchange couplings and magnons", "method": {"name": "r²SCAN+rVV10 fit to collinear orders' energies, with a classical Monte Carlo", "program": "The DFT code and UppASD 6.0.2", "known_error": "Our tests had too few crystals with such spins to give its error."}, "notes": ["These values belong to the calculated collinear order, which may well not be the real one, and another order would have others.", "The couplings are from the energies of collinear orders, with the relaxed crystal held. 12 runs were made, in cells of up to 24 atoms. The k-meshes have 32 to 81 points.", "The Curie–Weiss temperature is much rougher than an ordering temperature, and can have the wrong sign where couplings compete.", "With the same couplings, quantum spins S would have mean-field and Curie–Weiss temperatures (S + 1)/S times as large as these classical ones.", "The remaining notes are on the crystal's structure and ground state.", "A partly filled 5f shell has several states in r²SCAN, and a calculation can end in one that is up to 0.1 eV per atom above the lowest, with another gap and another ranking of the magnetic orders.", "The ground state's moments on uranium are the spins alone, without the orbital moments that spin–orbit coupling brings. The real moments on uranium, and their order, may be quite different, or they may vanish.", "r²SCAN puts the filled 5f levels of uranium too high and the empty ones too low, so the real gap may be much wider than r²SCAN's.", "The ground state's band edges weren't searched for again with spin–orbit coupling, so its gap with that may be too wide. The ground state's two gaps alone don't show whether spin–orbit coupling has inverted the bands.", "With spin–orbit coupling a gap in r²SCAN+rVV10 is usually too narrow, unless the bands are inverted, so it needn't be nearer the real one than the gap without.", "r²SCAN+rVV10 can choose the wrong magnetic order, or give one to a crystal that really has none."], "caution": "Some of these results are doubtful; see the notes after them.", "values": {"neel_temperature_K": null}, "structure": {"cell": {"a": 4.23, "b": 15.724, "c": 11.259}, "sites": [["Cs", "4c", 0, 0.26, 0.25], ["Zn", "4c", 0, 0.5409, 0.25], ["U", "4a", 0, 0, 0], ["Se", "4c", 0, 0.9465, 0.25], ["Se", "8f", 0, 0.3779, 0.5663]], "relaxed_in": "r²SCAN+rVV10", "starting_structure": "a calculated one from the Alexandria database"}, "ground_state": {"method": "r²SCAN+rVV10", "program": "dft", "energy_above_hull_meV_per_atom": 9, "magnetic_order": "antiferromagnetic"}, "notes_on_the_results": {"notes": ["The fit is too poor for any of the figures below to be given as a value. Such a misfit comes from couplings of more than two spins, from orbitals that are filled differently in different orders, or from longer couplings than could be fitted.", "They are fitted to E = −Σ J e·e over pairs of unit vectors, so a positive J favours parallel spins. There are 4 couplings, out to 8.1 Å, which take in those of longer bonds. Of the couplings, 3 are too small to tell from none, and taken as none. The model lacks a coupling between spins two steps apart along a row of neighbours, at 8.5 Å, which no order in a merely doubled cell can show. The fit misses the energies by 11 meV per spin, where those energies span 38 meV per spin. The spins are U 3.0 μB, by the orders' net moments. Spin–orbit coupling is left out, and the functional describes the f moments of U badly, so what follows may be far from the truth.", "The chief couplings in meV, each with the first atom's number of such neighbours and how their spins lie: U–U +5.04 (4 at 8.14 Å, opposed).", "All of one atom's couplings add up to: U −20.2 meV. In such a sum each counts as positive where it favours this order. In the model, parallel spins lie 20 meV per spin below this order, with the structure held.", "Cooled in UppASD, the model ends in a spiral or canted state, 20 meV per spin below this order. In that state the U–U pairs at 8.14 Å that are opposed in this order have a mean cosine of +1.00. The gain is under twice what the fit misses its own energies by, so it doesn't show which state is really lower.", "In a classical Monte Carlo (UppASD) the cooled state orders at 33 K, against 78 K in mean field. That state isn't the collinear order that was calculated. In one direction its order has next to no stiffness, since its layers or chains are hardly coupled or since couplings cancel, and a lone layer or chain of such spins never quite orders. So the Monte Carlo's figure is only an estimate: the temperature at which the order spreads across the finite sample that was simulated, or across one of its layers. Whether and where the real crystal orders would depend on its anisotropy and on quantum fluctuations, which are left out. The Curie–Weiss temperature is +78 K for these classical spins."]}, "run_times": {"this_property": ["r²SCAN+rVV10 single point, 12 runs (spin-polarised): from 2.1 min (12 atoms, 81 k-points) to 45 min (24 atoms, 32 k-points) on 16 vCPUs (Intel Xeon), summing to 3.1 h.", "UppASD, classical Heisenberg Monte Carlo temperature scan with the model's ground state (4 spins and 8 couplings per cell, supercells of some thousands of spins): 2.2 min on 16 vCPUs (AMD EPYC).", "Together these used 49 vCPU-hours."]}}